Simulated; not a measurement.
{"formula": "Y2RuRhZn", "space_group": "Imm2", "property": "Mössbauer parameters", "of": {"nucleus": "99Ru"}, "method": {"name": "r²SCAN", "program": "dft", "known_error": "In our tests its isomer shifts missed 11 measured ones by 0.06 mm/s on average, of a range of 1.9."}, "notes": ["The parameters are for atoms at rest. Velocities are for the γ ray of 89.4 keV. The coupling is eQVzz, for the excited level's tabulated quadrupole moment Q of +231 mb (Stone, IAEA, INDC(NDS)-0833, 2021).", "The isomer shift is against Ru metal, from the density at the nucleus by a straight line that is fitted to the measured shifts of 11 sites. Four of those are complex ions, which we calculated in salts of our own choice. We haven't compared this nucleus's calculated couplings with measured ones."], "structure": {"cell": {"a": 4.127, "b": 8.205, "c": 5.827}, "sites": [["Y", "4d", 0, 0.2927, 0], ["Ru", "2a", 0, 0, 0.275], ["Rh", "2a", 0, 0, 0.7301], ["Zn", "2b", 0, 0.5, 0.5085]], "relaxed_in": "r²SCAN", "starting_structure": "a calculated one from the Open Quantum Materials Database"}, "values": {"sites": {"Ru": {"isomer_shift_mm_per_s": 0.02, "quadrupole_coupling_mm_per_s": -0.92, "Vzz_1e21_V_per_m2": -11.8, "asymmetry": 0.53, "Vzz_axis": "along c (towards a neighbouring Rh)"}}}, "ground_state": {"method": "r²SCAN", "program": "dft", "energy_above_hull_meV_per_atom": 12, "magnetic_order": "none"}, "notes_on_the_results": {"notes": ["By Löwdin's projections, Ru's d orbitals hold 7.72 electrons, and dxy + dx²−y² − (dxz + dyz)/2 − dz² is +0.13, with z along the axis of Vzz. These counts move charge from anions to cations, so they compare only between sites with like neighbours, and to about 0.03 electron. A positive imbalance makes Vzz more positive, but uneven p orbitals, which aren't counted, often outweigh it."]}, "run_times": {"this_property": ["r²SCAN single point with electric field gradients (5 atoms, 4,000 k-points): 17 s on 16 vCPUs (AMD EPYC).", "r²SCAN single point with electric field gradients (5 atoms, 2,048 k-points): 55 s on 4 vCPUs (AMD EPYC).", "r²SCAN single point (5 atoms, 864 k-points): 23 s on 4 vCPUs (AMD EPYC).", "Together these used 9.7 vCPU-minutes."]}}